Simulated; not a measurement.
{"material": "amorphous Ti₀.₆Ge₀.₄O₂ on GaN", "family": "amorphous insulators on GaN and silicon carbide", "design": {"channel": "GaN", "host": "Ti", "guest": "Ge", "share": 0.4, "nitrogen": 0}, "what": "one cell of amorphous Ti₀.₆Ge₀.₄O₂", "formula": "Ti21Ge14O70", "method": "Quenched from the melt with the learned potential PET-MAD, which also gave the vibrations, and relaxed with its cell in r²SCAN (our DFT code). The gap with vibrations is from one snapshot, so its difference from the gap at rest is noisy. A gap is at Γ. It passes over one filled level for every 20 anions, and up to as many empty ones that are spread over fewer than ten atoms. The optical permittivity is from r²SCAN in VASP.", "check_against_measurements": {"summary": "Barriers for holes were compared with 18 photoemission values from three groups, mostly of simple oxides on GaN. A change of insulator within one group's values was 0.63 eV off, against 1.03 eV for predicting no change, but among the metal oxides alone it was hardly better than predicting no change. Barriers for electrons failed the same check (1.6 eV off, no better than no change), and oxynitrides, the interface's own dipole and the other properties are unchecked.", "properties": {"barrier for holes": {"bar": "missed, with an error in a change of 0.63 eV, where 0.5 was allowed and predicting no change gives 1.03", "least_change_taken_as_resolved": "0.65 eV"}}, "failed": {"barrier for electrons": "an error in a change of 1.63 eV, against a bar of 0.50 and 1.60 for predicting no change"}}, "known_limit": "Against 12 measured cases on GaN and SiC, ten of this method's conduction edges were within about 0.8 eV, as often high as low. MgO's was about 3 eV too low, and that of an oxide of Al and Ti 1.5 eV too high. So a change in the barrier for electrons between insulators was no better than predicting none.", "caveats": ["By our own rule, a cell is partly crystallised if its cations' strongest Bragg peak is over half a perfect crystal's. Glassy ones have 0.15 to 0.4 of it, and some lie between.", "The hybrid's gaps of these glasses can miss those of real films by about 2 eV either way. Silica's is 9.9 eV against a measured 8.9 (Afanas'ev and Stesmans, 2000), and MgO's barriers on GaN are 2.3 eV for holes and 0.1 for electrons, against a measured 1.2 and 2.8 (Supardan and colleagues, 2019)."], "quench_ps": 13.8, "partly_crystallised": false, "density_g_cm3": 3.179, "optical_permittivity_zz": 3.309, "gap_ev": {"r2scan": 3.79, "hse06": 5.025, "dielectric_dependent_pbe0": 6.319, "dielectric_dependent_pbe0_with_vibrations": 5.934}, "cations": {"Ge": {"anions_around": 4.286, "median_bond_angstrom": 1.752}, "Ti": {"anions_around": 4.762, "median_bond_angstrom": 1.857}}, "largest_force_left_ev_angstrom": 0.045, "structure_from_learned_potential": {"lattice_angstrom": [[11.834, 0.0, 0.0], [0.0, 11.834, 0.0], [0.0, 0.0, 11.834]], "sites_fractional": [["Ge", 0.3747, 0.233, 0.3794], ["O", 0.6566, 0.7974, 0.6983], ["O", 0.3962, 0.4296, 0.9234], ["Ge", 0.3886, 0.4958, 0.2868], ["O", 0.6919, 0.8489, 0.1524], ["O", 0.8716, 0.9631, 0.9029], ["O", 0.4006, 0.25, 0.7758], ["O", 0.8407, 0.3423, 0.3796], ["O", 0.7293, 0.3998, 0.81], ["O", 0.3409, 0.3646, 0.3234], ["O", 0.3601, 0.5324, 0.1474], ["O", 0.2122, 0.018, 0.8249], ["O", 0.7593, 0.7603, 0.9504], ["O", 0.9656, 0.3, 0.1049], ["Ti", 0.7515, 0.7259, 0.2258], ["Ge", 0.7582, 0.0542, 0.9297], ["Ti", 0.7375, 0.083, 0.6344], ["O", 0.5163, 0.2159, 0.3052], ["Ge", 0.894, 0.0261, 0.2806], ["Ti", 0.5668, 0.2509, 0.1571], ["O", 0.4858, 0.7754, 0.026], ["Ge", 0.8903, 0.8687, 0.4943], ["Ti", 0.8953, 0.8129, 0.9109], ["O", 0.4315, 0.2745, 0.095], ["O", 0.8101, 0.1758, 0.9909], ["O", 0.4283, 0.237, 0.5182], ["O", 0.9043, 0.7171, 0.1938], ["Ti", 0.179, 0.7688, 0.9259], ["O", 0.9471, 0.5382, 0.4701], ["O", 0.0092, 0.1131, 0.2355], ["O", 0.8459, 0.0294, 0.1426], ["O", 0.1846, 0.8027, 0.7815], ["Ti", 0.5206, 0.7352, 0.6547], ["Ge", 0.1449, 0.2752, 0.5308], ["O", 0.9004, 0.7802, 0.7626], ["Ti", 0.2023, 0.0527, 0.9916], ["O", 0.2243, 0.2076, 0.4252], ["O", 0.4936, 0.7548, 0.5062], ["O", 0.0124, 0.2139, 0.5041], ["Ti", 0.2936, 0.5031, 0.0119], ["Ge", 0.1531, 0.9024, 0.4715], ["O", 0.0303, 0.839, 0.524], ["Ge", 0.6506, 0.5066, 0.2253], ["Ti", 0.4824, 0.1791, 0.6438], ["Ti", 0.9412, 0.1501, 0.08], ["Ti", 0.0896, 0.5182, 0.4114], ["O", 0.5382, 0.9458, 0.3583], ["Ti", 0.2843, 0.9126, 0.7213], ["O", 0.188, 0.3998, 0.0289], ["O", 0.247, 0.637, 0.9491], ["Ti", 0.634, 0.8291, 0.0161], ["Ti", 0.4945, 0.0491, 0.2558], ["Ge", 0.5234, 0.7983, 0.3693], ["Ti", 0.089, 0.3747, 0.1503], ["O", 0.8769, 0.893, 0.3475], ["O", 0.3755, 0.0625, 0.695], ["O", 0.2188, 0.9505, 0.5931], ["O", 0.2853, 0.1791, 0.9386], ["O", 0.0673, 0.4265, 0.3026], ["O", 0.1692, 0.2539, 0.2038], ["O", 0.2143, 0.039, 0.1426], ["O", 0.2637, 0.8835, 0.9939], ["O", 0.1503, 0.422, 0.5218], ["O", 0.7805, 0.591, 0.7131], ["O", 0.8239, 0.1099, 0.3804], ["O", 0.0321, 0.7688, 0.9917], ["O", 0.7159, 0.4641, 0.5375], ["O", 0.7676, 0.5476, 0.3114], ["Ti", 0.2726, 0.1565, 0.7691], ["O", 0.6687, 0.6249, 0.138], ["O", 0.4258, 0.9565, 0.1509], ["O", 0.5318, 0.5155, 0.3145], ["O", 0.2227, 0.7543, 0.1729], ["O", 0.5921, 0.2858, 0.6883], ["O", 0.409, 0.8168, 0.721], ["O", 0.5753, 0.2472, 0.9357], ["O", 0.5924, 0.0714, 0.6029], ["O", 0.0616, 0.5487, 0.1227], ["O", 0.6606, 0.3757, 0.1638], ["O", 0.8194, 0.7457, 0.5332], ["O", 0.1197, 0.999, 0.37], ["O", 0.2967, 0.5791, 0.3699], ["O", 0.6582, 0.7438, 0.3476], ["Ge", 0.2561, 0.7136, 0.3151], ["Ti", 0.1755, 0.1155, 0.2707], ["O", 0.3469, 0.1013, 0.307], ["O", 0.7922, 0.2119, 0.5804], ["O", 0.1839, 0.2276, 0.666], ["O", 0.7274, 0.1292, 0.7952], ["Ge", 0.8749, 0.2243, 0.4576], ["O", 0.5999, 0.1029, 0.1518], ["Ti", 0.0513, 0.6848, 0.1651], ["Ge", 0.6622, 0.2716, 0.8192], ["Ti", 0.3692, 0.827, 0.1102], ["Ge", 0.789, 0.7326, 0.6779], ["O", 0.0566, 0.0955, 0.9921], ["O", 0.1043, 0.6627, 0.3231], ["O", 0.8297, 0.9713, 0.5847], ["O", 0.5517, 0.5841, 0.6859], ["Ge", 0.8185, 0.4785, 0.4332], ["O", 0.4129, 0.7579, 0.2715], ["O", 0.2563, 0.8064, 0.4287], ["Ti", 0.4169, 0.2814, 0.9385], ["Ti", 0.6747, 0.4876, 0.6844], ["O", 0.6401, 0.9699, 0.9514]]}, "structure_after_r2scan": {"lattice_angstrom": [[11.63, 0.225, -0.107], [0.225, 12.131, 0.479], [-0.107, 0.479, 11.658]], "sites_fractional": [["Ge", 0.3776, 0.2328, 0.368], ["O", 0.6616, 0.7941, 0.705], ["O", 0.3909, 0.4326, 0.9003], ["Ge", 0.4003, 0.4888, 0.2864], ["O", 0.6918, 0.8419, 0.1654], ["O", 0.8832, 0.9537, 0.9288], ["O", 0.3977, 0.2513, 0.7621], ["O", 0.8139, 0.3442, 0.3794], ["O", 0.7296, 0.3797, 0.8043], ["O", 0.3313, 0.367, 0.3151], ["O", 0.3899, 0.5314, 0.1399], ["O", 0.2075, 0.0246, 0.824], ["O", 0.7593, 0.7583, 0.9586], ["O", 0.9585, 0.3218, 0.0799], ["Ti", 0.7469, 0.7123, 0.2403], ["Ge", 0.7688, 0.0417, 0.9683], ["Ti", 0.7301, 0.0835, 0.6479], ["O", 0.5168, 0.2195, 0.2895], ["Ge", 0.8801, 0.0377, 0.268], ["Ti", 0.5646, 0.2585, 0.1361], ["O", 0.4781, 0.7838, 0.0369], ["Ge", 0.8903, 0.8857, 0.5012], ["Ti", 0.8963, 0.8081, 0.92], ["O", 0.42, 0.2807, 0.0826], ["O", 0.7967, 0.1893, 0.9726], ["O", 0.4367, 0.2327, 0.5081], ["O", 0.9031, 0.719, 0.2115], ["Ti", 0.1842, 0.7746, 0.9356], ["O", 0.9334, 0.5247, 0.4728], ["O", 0.9977, 0.1167, 0.2197], ["O", 0.8348, 0.0433, 0.1221], ["O", 0.1815, 0.8187, 0.7891], ["Ti", 0.5231, 0.739, 0.6713], ["Ge", 0.1371, 0.2611, 0.5138], ["O", 0.9047, 0.7855, 0.7697], ["Ti", 0.196, 0.0607, 0.9841], ["O", 0.2274, 0.2, 0.4171], ["O", 0.4885, 0.7689, 0.5206], ["O", 0.0083, 0.2039, 0.4704], ["Ti", 0.3114, 0.5065, 0.008], ["Ge", 0.1596, 0.8971, 0.475], ["O", 0.033, 0.862, 0.5429], ["Ge", 0.6487, 0.5033, 0.2101], ["Ti", 0.4882, 0.1675, 0.6424], ["Ti", 0.9407, 0.1778, 0.0669], ["Ti", 0.0721, 0.5013, 0.407], ["O", 0.5499, 0.947, 0.3547], ["Ti", 0.2917, 0.9173, 0.7283], ["O", 0.1944, 0.4231, 0.0399], ["O", 0.2607, 0.6442, 0.9506], ["Ti", 0.6322, 0.8222, 0.0279], ["Ti", 0.5001, 0.0544, 0.246], ["Ge", 0.5257, 0.8054, 0.3795], ["Ti", 0.0817, 0.384, 0.1461], ["O", 0.8811, 0.91, 0.349], ["O", 0.3788, 0.0604, 0.7037], ["O", 0.2463, 0.9422, 0.5833], ["O", 0.2805, 0.1823, 0.9305], ["O", 0.0469, 0.4142, 0.2996], ["O", 0.1567, 0.2543, 0.195], ["O", 0.21, 0.0407, 0.1384], ["O", 0.2582, 0.8904, 0.9978], ["O", 0.1473, 0.404, 0.5134], ["O", 0.7992, 0.5921, 0.7211], ["O", 0.8049, 0.1245, 0.3554], ["O", 0.0371, 0.7632, 0.0036], ["O", 0.7064, 0.4729, 0.5474], ["O", 0.7649, 0.543, 0.3016], ["Ti", 0.2719, 0.1574, 0.7633], ["O", 0.6577, 0.6348, 0.1357], ["O", 0.4305, 0.9684, 0.1449], ["O", 0.5468, 0.4867, 0.3188], ["O", 0.222, 0.752, 0.1773], ["O", 0.6111, 0.2362, 0.7001], ["O", 0.4149, 0.8181, 0.7465], ["O", 0.5728, 0.2499, 0.9382], ["O", 0.5888, 0.0549, 0.6019], ["O", 0.0423, 0.5529, 0.1227], ["O", 0.6545, 0.3849, 0.1385], ["O", 0.8287, 0.7588, 0.5376], ["O", 0.1313, 0.9953, 0.3634], ["O", 0.3295, 0.5789, 0.3726], ["O", 0.6543, 0.7303, 0.3635], ["Ge", 0.2596, 0.7044, 0.3225], ["Ti", 0.1789, 0.1143, 0.2655], ["O", 0.3496, 0.1079, 0.2949], ["O", 0.7937, 0.2038, 0.5774], ["O", 0.1677, 0.2129, 0.6565], ["O", 0.7376, 0.1009, 0.8112], ["Ge", 0.8607, 0.2183, 0.4465], ["O", 0.606, 0.1119, 0.1442], ["Ti", 0.0473, 0.6816, 0.1675], ["Ge", 0.6857, 0.2451, 0.8374], ["Ti", 0.3678, 0.8414, 0.1208], ["Ge", 0.7984, 0.7339, 0.6837], ["O", 0.0499, 0.1215, 0.9788], ["O", 0.1138, 0.6369, 0.3244], ["O", 0.8242, 0.9791, 0.5877], ["O", 0.5606, 0.5902, 0.7063], ["Ge", 0.8026, 0.4719, 0.4364], ["O", 0.4097, 0.7758, 0.2834], ["O", 0.2371, 0.7802, 0.4402], ["Ti", 0.4128, 0.2864, 0.9213], ["Ti", 0.6882, 0.4975, 0.6983], ["O", 0.6437, 0.9651, 0.9709]]}, "run_times": ["r²SCAN and HSE06 on the channel's crystal in our DFT code (4 atoms): 11 s on 16 vCPUs (Intel Xeon).", "melt, quench and vibrations of the glass with PET-MAD, 6 runs (105 atoms): 1,888 to 2,292 s each on 4 vCPUs (AMD EPYC).", "r²SCAN relaxation of the glass in our DFT code, 6 runs (105 atoms): 163 to 594 s each on 16 vCPUs (AMD EPYC, Intel Xeon).", "levels of the glass in our DFT code, once with HSE06 and twice with dielectric-dependent PBE0, 6 runs (105 atoms): 386 to 1,176 s each on 16 vCPUs (AMD EPYC, Intel Xeon).", "melt and quench of the insulator on the channel with PET-MAD, 10 runs (291 atoms): 1,417 to 1,939 s each on 16 vCPUs (AMD EPYC).", "r²SCAN relaxation of the stack in our DFT code, 10 runs (381 atoms): 364 to 1,526 s each on 16 vCPUs (AMD EPYC, Intel Xeon)."]}